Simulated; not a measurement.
{"formula": "CaAu8Bi3", "space_group": "R3m", "property": "electric field gradients and quadrupole couplings", "method": {"name": "r²SCAN", "program": "dft", "known_error": "In our tests on 74 crystals, 83 quadrupole couplings of various elements lay typically 10% from the measured ones, and within 25% four times in five, though small ones can be far off."}, "notes": ["Spin–orbit coupling is left out, which can move the gradients at and beside Au and Bi. In our tests it moved some heavy elements' by next to nothing, and Bi's in Bi₂Se₃ by over half."], "caution": "Some of these results are doubtful; see the notes after them.", "values": {"sites": null}, "structure": {"cell": {"a": 5.67, "c": 27.783}, "sites": [["Ca", "3a", 0, 0, 0], ["Au", "3a", 0, 0, 0.1897], ["Au", "3a", 0, 0, 0.6884], ["Au", "9b", 0.1659, 0.8341, 0.2738], ["Au", "9b", 0.168, 0.832, 0.7708], ["Bi", "3a", 0, 0, 0.382], ["Bi", "3a", 0, 0, 0.5033], ["Bi", "3a", 0, 0, 0.8719]], "relaxed_in": "r²SCAN", "starting_structure": "a calculated one from the Alexandria database"}, "ground_state": {"method": "r²SCAN", "program": "dft", "energy_above_hull_meV_per_atom": 28, "magnetic_order": "none"}, "notes_on_the_results": {"notes": ["The gradients are for atoms at rest. Vzz is the tensor's principal value of largest size, in 10²¹ V/m², and η its asymmetry. C_Q is the size of eQVzz/h, for ²⁰⁹Bi, which has spin 9/2 and Q = −422 mb (arXiv:2503.19488). A site's number counts its element's sites in the structure's order. None is given as a value, since a gradient at Bi didn't settle.", "At Bi1, Vzz = +18.6 along c (towards a neighbouring Bi) and η = 0, so ²⁰⁹Bi has C_Q = 190 MHz and its highest NQR line at 31.6 MHz.", "The gradient at Bi2 didn't settle, since its Vzz of about −3.83 changes by 1.29 on a coarser mesh of k-points.", "At Bi3, Vzz = −28.0 along c (towards a neighbouring Ca) and η = 0, so ²⁰⁹Bi has C_Q = 285 MHz and its highest NQR line at 47.5 MHz.", "By Löwdin's projections, Bi1's p orbital along the axis of Vzz holds 1.04 electrons, and the two across it 1.18 each on average; Bi3's p orbital along the axis of Vzz holds 1.24 electrons, and the two across it 1.06 each on average. These counts move charge from anions to cations, so they compare only between sites with like neighbours, and to about 0.03 electron. In our tests an imbalance of under 0.2 electron followed the gradient poorly.", "Vzz at other sites: Ca −0.20, Au1 −26.2, Au2 −29.4, Au3 −29.4, Au4 −26.2.", "At another element's site that isn't called unsure, a coarser mesh of k-points may change the gradient by up to a quarter, or by 0.04 × 10²¹ V/m² where it is small.", "The remaining notes are on the crystal's structure and ground state.", "Spin–orbit coupling takes the ground state's density of states at the Fermi level from 0.25 to 0.31 per eV per atom."]}, "run_times": {"this_property": ["r²SCAN single point with electric field gradients (12 atoms, 864 k-points, 800 eV cutoff): 78 s on 16 vCPUs (AMD EPYC).", "r²SCAN single point with electric field gradients (12 atoms, 392 k-points, 800 eV cutoff): 79 s on 4 vCPUs (AMD EPYC).", "r²SCAN single point (12 atoms, 392 k-points): 61 s on 4 vCPUs (AMD EPYC).", "Together these used 30 vCPU-minutes."]}}